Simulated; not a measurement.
{"material": "amorphous Si₀.₈Al₀.₂O₀.₇₆N₀.₇₆ on GaN", "family": "amorphous insulators on GaN and silicon carbide", "design": {"channel": "GaN", "host": "Si", "guest": "Al", "share": 0.2, "nitrogen": 0.5}, "what": "one cell of amorphous Si₀.₈Al₀.₂O₀.₇₆N₀.₇₆", "formula": "Al10N38O38Si40", "method": "Quenched from the melt with the learned potential PET-MAD, which also gave the vibrations, and relaxed with its cell in r²SCAN (our DFT code). The gap with vibrations is from one snapshot, so its difference from the gap at rest is noisy. A gap is at Γ. It passes over one filled level for every 20 anions, and up to as many empty ones that are spread over fewer than ten atoms. The optical permittivity is from r²SCAN in VASP.", "check_against_measurements": {"summary": "Barriers for holes were compared with 18 photoemission values from three groups, mostly of simple oxides on GaN. A change of insulator within one group's values was 0.63 eV off, against 1.03 eV for predicting no change, but among the metal oxides alone it was hardly better than predicting no change. Barriers for electrons failed the same check (1.6 eV off, no better than no change), and oxynitrides, the interface's own dipole and the other properties are unchecked.", "properties": {"barrier for holes": {"bar": "missed, with an error in a change of 0.63 eV, where 0.5 was allowed and predicting no change gives 1.03", "least_change_taken_as_resolved": "0.65 eV"}}, "failed": {"barrier for electrons": "an error in a change of 1.63 eV, against a bar of 0.50 and 1.60 for predicting no change"}}, "known_limit": "Against 12 measured cases on GaN and SiC, ten of this method's conduction edges were within about 0.8 eV, as often high as low. MgO's was about 3 eV too low, and that of an oxide of Al and Ti 1.5 eV too high. So a change in the barrier for electrons between insulators was no better than predicting none.", "caveats": ["By our own rule, a cell is partly crystallised if its cations' strongest Bragg peak is over half a perfect crystal's. Glassy ones have 0.15 to 0.4 of it, and some lie between.", "The hybrid's gaps of these glasses can miss those of real films by about 2 eV either way. Silica's is 9.9 eV against a measured 8.9 (Afanas'ev and Stesmans, 2000), and MgO's barriers on GaN are 2.3 eV for holes and 0.1 for electrons, against a measured 1.2 and 2.8 (Supardan and colleagues, 2019)."], "quench_ps": 13.8, "partly_crystallised": false, "density_g_cm3": 2.611, "optical_permittivity_zz": 3.046, "gap_ev": {"r2scan": 4.404, "hse06": 5.333, "dielectric_dependent_pbe0": 6.335, "dielectric_dependent_pbe0_with_vibrations": 5.211}, "cations": {"Al": {"anions_around": 4.2, "median_bond_angstrom": 1.878}, "Si": {"anions_around": 3.925, "median_bond_angstrom": 1.693}}, "largest_force_left_ev_angstrom": 0.052, "structure_from_learned_potential": {"lattice_angstrom": [[11.738, 0.0, 0.0], [0.0, 11.738, 0.0], [0.0, 0.0, 11.738]], "sites_fractional": [["Si", 0.2789, 0.8562, 0.1279], ["N", 0.8945, 0.4283, 0.7881], ["O", 0.6249, 0.7012, 0.0655], ["O", 0.1099, 0.5127, 0.8274], ["O", 0.8362, 0.8575, 0.7191], ["Si", 0.0501, 0.6225, 0.3269], ["O", 0.346, 0.2203, 0.483], ["Si", 0.7039, 0.564, 0.6107], ["O", 0.5893, 0.9485, 0.3231], ["Si", 0.666, 0.8489, 0.38], ["Si", 0.367, 0.5266, 0.983], ["N", 0.0487, 0.1325, 0.0163], ["O", 0.6616, 0.4875, 0.136], ["Si", 0.9378, 0.4645, 0.6547], ["O", 0.9981, 0.3706, 0.5787], ["Al", 0.0271, 0.4106, 0.8898], ["Si", 0.7813, 0.1872, 0.4743], ["N", 0.7499, 0.1113, 0.347], ["Si", 0.4955, 0.4393, 0.5749], ["Al", 0.8612, 0.8368, 0.8628], ["Si", 0.6032, 0.243, 0.8812], ["Al", 0.8029, 0.8807, 0.148], ["N", 0.523, 0.1182, 0.2022], ["Si", 0.378, 0.0885, 0.5179], ["Si", 0.8005, 0.8123, 0.5948], ["O", 0.5889, 0.7362, 0.3993], ["N", 0.3336, 0.9811, 0.1752], ["Si", 0.1209, 0.6147, 0.7422], ["Si", 0.9936, 0.4409, 0.162], ["O", 0.1157, 0.29, 0.8857], ["Al", 0.3826, 0.3455, 0.8152], ["N", 0.2814, 0.3969, 0.3227], ["O", 0.3611, 0.7472, 0.1659], ["N", 0.9362, 0.7215, 0.9433], ["N", 0.5122, 0.0857, 0.5664], ["O", 0.8393, 0.0794, 0.9497], ["O", 0.3086, 0.4283, 0.912], ["Si", 0.7734, 0.5266, 0.2122], ["Si", 0.2785, 0.7636, 0.8686], ["O", 0.3848, 0.008, 0.4047], ["Si", 0.7633, 0.4548, 0.8398], ["N", 0.4512, 0.6822, 0.6846], ["O", 0.9348, 0.166, 0.222], ["Si", 0.5959, 0.5972, 0.3874], ["Si", 0.5845, 0.201, 0.6145], ["N", 0.3627, 0.8624, 0.801], ["N", 0.0966, 0.5334, 0.227], ["N", 0.6189, 0.1283, 0.963], ["N", 0.0046, 0.6004, 0.6505], ["O", 0.2906, 0.0492, 0.6164], ["N", 0.314, 0.5187, 0.1225], ["N", 0.7103, 0.1304, 0.5921], ["Si", 0.2078, 0.4368, 0.2009], ["Si", 0.9074, 0.8272, 0.3624], ["N", 0.961, 0.959, 0.3337], ["O", 0.8359, 0.6299, 0.1356], ["O", 0.9543, 0.5604, 0.4193], ["O", 0.8202, 0.4965, 0.5751], ["O", 0.1108, 0.1755, 0.6504], ["N", 0.968, 0.4795, 0.0231], ["Si", 0.4108, 0.0601, 0.2771], ["N", 0.5735, 0.7459, 0.843], ["Si", 0.2298, 0.1411, 0.7047], ["Si", 0.6314, 0.5608, 0.0244], ["Si", 0.2595, 0.1077, 0.1585], ["N", 0.2166, 0.0732, 0.8381], ["Si", 0.9594, 0.0269, 0.9878], ["O", 0.575, 0.2322, 0.747], ["N", 0.9118, 0.7765, 0.5028], ["Al", 0.043, 0.233, 0.5321], ["O", 0.1262, 0.0814, 0.2041], ["O", 0.1347, 0.2461, 0.4144], ["N", 0.3139, 0.1731, 0.272], ["N", 0.7114, 0.8991, 0.5138], ["N", 0.5943, 0.5353, 0.5246], ["N", 0.149, 0.7398, 0.8099], ["N", 0.7545, 0.5599, 0.9401], ["Si", 0.6272, 0.9971, 0.5862], ["N", 0.7248, 0.5538, 0.3437], ["Si", 0.3478, 0.5144, 0.3783], ["Si", 0.8845, 0.6006, 0.0051], ["Si", 0.1703, 0.1759, 0.9386], ["Si", 0.3644, 0.6199, 0.2209], ["O", 0.1174, 0.6712, 0.4423], ["N", 0.2362, 0.863, 0.9793], ["O", 0.1554, 0.8401, 0.1857], ["Al", 0.527, 0.5896, 0.8002], ["Si", 0.9983, 0.6582, 0.5199], ["N", 0.2778, 0.1777, 0.038], ["Al", 0.0559, 0.9419, 0.2162], ["O", 0.4738, 0.2745, 0.927], ["N", 0.7225, 0.0101, 0.1417], ["Al", 0.0713, 0.8024, 0.9266], ["O", 0.7642, 0.3224, 0.4569], ["N", 0.7797, 0.8229, 0.2936], ["O", 0.3163, 0.2464, 0.7298], ["Al", 0.8302, 0.4474, 0.4055], ["Si", 0.3626, 0.5762, 0.6447], ["O", 0.9856, 0.7383, 0.285], ["Si", 0.0483, 0.1939, 0.1516], ["O", 0.9889, 0.93, 0.8906], ["N", 0.7409, 0.8821, 0.9686], ["Si", 0.3137, 0.9731, 0.888], ["O", 0.6718, 0.5164, 0.7409], ["O", 0.5693, 0.9104, 0.6842], ["Si", 0.639, 0.7827, 0.9572], ["O", 0.7301, 0.6959, 0.6218], ["Si", 0.8984, 0.0926, 0.3397], ["O", 0.5432, 0.3146, 0.5491], ["O", 0.3332, 0.652, 0.9258], ["O", 0.6988, 0.3427, 0.8889], ["Si", 0.6474, 0.0609, 0.2533], ["N", 0.5125, 0.5305, 0.9524], ["N", 0.3735, 0.4996, 0.5173], ["Si", 0.4884, 0.8117, 0.7418], ["Al", 0.4658, 0.1411, 0.0287], ["N", 0.4759, 0.5617, 0.3059], ["N", 0.8766, 0.4294, 0.245], ["O", 0.9475, 0.9367, 0.1015], ["Si", 0.7174, 0.0371, 0.0024], ["O", 0.2305, 0.5965, 0.6601], ["N", 0.9231, 0.1557, 0.4671], ["N", 0.1002, 0.3315, 0.1602], ["N", 0.4452, 0.465, 0.7152], ["O", 0.4233, 0.0175, 0.9537], ["Si", 0.2644, 0.2583, 0.3767]]}, "structure_after_r2scan": {"lattice_angstrom": [[11.97, -0.046, 0.006], [-0.046, 11.429, 0.158], [0.006, 0.158, 11.778]], "sites_fractional": [["Si", 0.2773, 0.8592, 0.1255], ["N", 0.8916, 0.4315, 0.7905], ["O", 0.615, 0.6947, 0.0685], ["O", 0.106, 0.5196, 0.8405], ["O", 0.838, 0.8672, 0.718], ["Si", 0.0482, 0.6289, 0.3262], ["O", 0.3464, 0.2227, 0.4781], ["Si", 0.7071, 0.5655, 0.614], ["O", 0.5921, 0.9539, 0.326], ["Si", 0.6681, 0.8524, 0.3823], ["Si", 0.3666, 0.5193, 0.9781], ["N", 0.0438, 0.1327, 0.0158], ["O", 0.6638, 0.4809, 0.1391], ["Si", 0.9368, 0.464, 0.6563], ["O", 0.9933, 0.3675, 0.5819], ["Al", 0.0197, 0.4121, 0.8928], ["Si", 0.7809, 0.1888, 0.4712], ["N", 0.7518, 0.1181, 0.3415], ["Si", 0.5015, 0.4399, 0.5855], ["Al", 0.8628, 0.8397, 0.8605], ["Si", 0.6052, 0.2363, 0.8774], ["Al", 0.8032, 0.8697, 0.1502], ["N", 0.5248, 0.1185, 0.1964], ["Si", 0.3809, 0.0873, 0.5161], ["Si", 0.8045, 0.8173, 0.5966], ["O", 0.5824, 0.7414, 0.399], ["N", 0.3326, 0.9845, 0.1741], ["Si", 0.1236, 0.6141, 0.7437], ["Si", 0.9913, 0.4454, 0.1645], ["O", 0.1055, 0.2909, 0.8765], ["Al", 0.3853, 0.3351, 0.8181], ["N", 0.2729, 0.4038, 0.3267], ["O", 0.3669, 0.749, 0.1615], ["N", 0.9386, 0.7183, 0.9331], ["N", 0.5132, 0.0845, 0.5619], ["O", 0.8394, 0.0765, 0.9499], ["O", 0.3092, 0.419, 0.9104], ["Si", 0.7714, 0.5316, 0.2121], ["Si", 0.2788, 0.7653, 0.8679], ["O", 0.3879, 0.0101, 0.4013], ["Si", 0.7625, 0.4545, 0.841], ["N", 0.4477, 0.6835, 0.6882], ["O", 0.9375, 0.1741, 0.2185], ["Si", 0.597, 0.6022, 0.3937], ["Si", 0.5862, 0.1994, 0.6123], ["N", 0.3661, 0.8678, 0.805], ["N", 0.0972, 0.5422, 0.226], ["N", 0.6221, 0.1159, 0.9566], ["N", 0.0112, 0.5989, 0.65], ["O", 0.2936, 0.0465, 0.6142], ["N", 0.3159, 0.5151, 0.1221], ["N", 0.7092, 0.1296, 0.5894], ["Si", 0.2015, 0.4407, 0.2015], ["Si", 0.9037, 0.8326, 0.3654], ["N", 0.9598, 0.9644, 0.3318], ["O", 0.8289, 0.6406, 0.1299], ["O", 0.9541, 0.5647, 0.42], ["O", 0.8218, 0.5011, 0.5764], ["O", 0.1149, 0.1717, 0.645], ["N", 0.9588, 0.4779, 0.0262], ["Si", 0.4102, 0.0646, 0.2725], ["N", 0.5717, 0.7446, 0.8451], ["Si", 0.2313, 0.1387, 0.7009], ["Si", 0.6295, 0.5531, 0.0256], ["Si", 0.2558, 0.1119, 0.1554], ["N", 0.2148, 0.0742, 0.8368], ["Si", 0.9576, 0.0244, 0.9894], ["O", 0.5757, 0.2311, 0.7441], ["N", 0.9131, 0.7799, 0.5057], ["Al", 0.0402, 0.2304, 0.5313], ["O", 0.126, 0.078, 0.2045], ["O", 0.1329, 0.2406, 0.4138], ["N", 0.3131, 0.1794, 0.267], ["N", 0.7127, 0.8997, 0.5137], ["N", 0.5965, 0.5397, 0.5302], ["N", 0.1543, 0.7447, 0.8034], ["N", 0.7493, 0.5621, 0.9399], ["Si", 0.6281, 0.9958, 0.5844], ["N", 0.7178, 0.5567, 0.3416], ["Si", 0.365, 0.487, 0.3894], ["Si", 0.8802, 0.6023, 0.0021], ["Si", 0.1617, 0.1769, 0.9343], ["Si", 0.3891, 0.6163, 0.1936], ["O", 0.1165, 0.6763, 0.4394], ["N", 0.2357, 0.8618, 0.9793], ["O", 0.161, 0.8347, 0.1903], ["Al", 0.5276, 0.5884, 0.8026], ["Si", 0.0012, 0.6618, 0.5205], ["N", 0.2597, 0.1861, 0.036], ["Al", 0.0541, 0.9311, 0.2179], ["O", 0.4794, 0.2671, 0.9271], ["N", 0.7224, 0.0034, 0.142], ["Al", 0.0713, 0.8013, 0.9174], ["O", 0.7616, 0.3277, 0.4589], ["N", 0.7785, 0.8196, 0.2998], ["O", 0.3192, 0.2451, 0.7247], ["Al", 0.8298, 0.4536, 0.4071], ["Si", 0.3633, 0.5728, 0.653], ["O", 0.9836, 0.7478, 0.2833], ["Si", 0.0512, 0.1927, 0.1483], ["O", 0.9899, 0.933, 0.8893], ["N", 0.745, 0.8725, 0.9699], ["Si", 0.3133, 0.9779, 0.8901], ["O", 0.6711, 0.5127, 0.7419], ["O", 0.572, 0.9095, 0.6849], ["Si", 0.6408, 0.7757, 0.9571], ["O", 0.7342, 0.6989, 0.63], ["Si", 0.8983, 0.0997, 0.3357], ["O", 0.5439, 0.3162, 0.5467], ["O", 0.3325, 0.6485, 0.9239], ["O", 0.6989, 0.3383, 0.8903], ["Si", 0.6508, 0.064, 0.2498], ["N", 0.5101, 0.5233, 0.9572], ["N", 0.3797, 0.4948, 0.5253], ["Si", 0.4869, 0.8142, 0.7456], ["Al", 0.4838, 0.1331, 0.0337], ["N", 0.4591, 0.5698, 0.3123], ["N", 0.8776, 0.4405, 0.2501], ["O", 0.9465, 0.9286, 0.1028], ["Si", 0.7213, 0.029, 0.0024], ["O", 0.2328, 0.5823, 0.6669], ["N", 0.9199, 0.1597, 0.4642], ["N", 0.0987, 0.3367, 0.1628], ["N", 0.4497, 0.4611, 0.7221], ["O", 0.417, 0.0223, 0.9604], ["Si", 0.259, 0.2528, 0.3758]]}, "run_times": ["r²SCAN and HSE06 on the channel's crystal in our DFT code (4 atoms): 11 s on 16 vCPUs (Intel Xeon).", "melt, quench and vibrations of the glass with PET-MAD, 6 runs (126 atoms): 1,090 to 1,171 s each on 4 vCPUs (Intel Xeon).", "r²SCAN relaxation of the glass in our DFT code, 5 runs (126 atoms): 115 to 308 s each on 16 vCPUs (AMD EPYC, Intel Xeon).", "levels of the glass in our DFT code, once with HSE06 and twice with dielectric-dependent PBE0, 5 runs (126 atoms): 149 to 231 s each on 16 vCPUs (AMD EPYC).", "r²SCAN relaxation of the glass in our DFT code, with no result: 765 s on 16 vCPUs (Intel Xeon).", "melt and quench of the insulator on the channel with PET-MAD, 10 runs (314 atoms): 1,015 to 2,697 s each on 16 vCPUs (AMD EPYC, Intel Xeon).", "r²SCAN relaxation of the stack in our DFT code, 10 runs (404 atoms): 300 to 1,037 s each on 16 vCPUs (AMD EPYC, Intel Xeon)."]}